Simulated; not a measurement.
{"formula": "Y3CoIn", "space_group": "P-1", "property": "altermagnetism and spin splitting", "method": {"name": "r²SCAN", "program": "dft", "known_error": "Its classing of a given order agreed with a second analysis for all 137 antiferromagnets in our tests, so it is as sure as the calculated order and structure."}, "notes": ["The remaining notes are on the crystal's structure and ground state.", "r²SCAN puts the magnetic metals Cr, Fe and Co too low in energy beside many of their compounds, so one that has been made can seem unstable, most of all where that element is among its competing phases.", "r²SCAN can give a metal moments that are too large, or that the real one lacks, and can choose the wrong order."], "caution": "The crystal's structure or ground state is in some doubt; see the notes after the results.", "values": {"is_altermagnet": false, "largest_spin_moment_within_a_sphere_μB": 1.3}, "structure": {"cell": {"a": 5.467, "b": 6.409, "c": 8.585, "alpha": 71.66, "beta": 78.92, "gamma": 66.35}, "sites": [["Y", "2i", 0.0232, 0.1709, 0.118], ["Y", "2i", 0.3643, 0.4785, 0.2197], ["Y", "2i", 0.3684, 0.17, 0.6773], ["Co", "2i", 0.4509, 0.8543, 0.9793], ["In", "2i", 0.1115, 0.7412, 0.5276]], "relaxed_in": "r²SCAN", "starting_structure": "a calculated one from the Alexandria database"}, "ground_state": {"method": "r²SCAN", "program": "dft", "energy_above_hull_meV_per_atom": 99, "magnetic_order": "antiferromagnetic"}, "notes_on_the_results": {"notes": ["In the calculated order, spins are parallel out to 2.28 Å, and opposed in all of the Co–Co pairs at 4.26 Å and in all at 4.50 Å. The real crystal's pattern can be another.", "It isn't an altermagnet, since a translation takes one spin's atoms to the other's, which makes the two spins' bands the same at every k-point. None of the orders that were searched is one.", "The remaining notes are on the crystal's structure and ground state.", "Against the structure on which the magnetic orders were first compared, the lowest one's relaxation strains the crystal by up to 1.0% and shifts atoms by up to 0.08 Å."]}}